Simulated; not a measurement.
{"formula": "K2CuNbS4", "space_group": "Fddd", "property": "an insulator's quasiparticle gap, as photoemission measures it", "method": {"name": "G₀W₀, starting from the crystal as relaxed in r²SCAN+rVV10", "program": "dft", "settings": {"start": "r²SCAN"}, "as_run": ["G₀W₀ from r²SCAN, by the DFT code, on the structure that r²SCAN+rVV10 relaxed in the DFT code, with the screening's full dependence on frequency and without spin–orbit coupling or phonons."], "by_quantity": ["band gap, least direct gap: G₀W₀ from r²SCAN"], "in_general": "One step of many-body perturbation theory corrects a starting functional's band edges for screened exchange and correlation. Excitons, phonons and spin–orbit coupling, which usually lower absorption edges, are left out. Started from r²SCAN it averaged 0.1 eV above 24 simple solids' measured gaps, and started from HSE06 0.3, scattering by 0.2. Those tests extrapolated the basis, where this calculation takes the DFT code's correction for it, and their errors needn't hold where compact d or f levels form a band edge. The DFT code calculates the quasiparticle levels. Our own scripts extrapolate them in k-points, apply the DFT code's correction for the incomplete basis, interpolate the corrections onto the crystal's denser bands, and for heavy atoms may estimate spin–orbit coupling from its effect in r²SCAN."}, "notes": ["G₀W₀ from r²SCAN, by the DFT code, on the structure that r²SCAN+rVV10 relaxed in the DFT code, with the screening's full dependence on frequency and without spin–orbit coupling or phonons."], "caution": "Some of these results are doubtful; see the notes after them.", "values": {"band_gap_by_G₀W₀_from_r²SCAN_in_eV": 3.47, "least_direct_gap_by_G₀W₀_from_r²SCAN_in_eV": 3.66, "excess_of_the_least_direct_gap_over_the_band_gap_by_G₀W₀_from_r²SCAN_in_eV": 0.19}, "structure": {"origin_choice": 2, "cell": {"a": 5.525, "b": 12.969, "c": 22.868}, "sites": [["K", "16g", 0.125, 0.125, 0.446], ["Cu", "8a", 0.125, 0.125, 0.125], ["Nb", "8b", 0.125, 0.125, 0.625], ["S", "32h", 0.1196, 0.2732, 0.9313]], "relaxed_in": "r²SCAN+rVV10", "starting_structure": "a measured one from the Crystallography Open Database"}, "notes_on_the_results": {"notes": ["Band gap by G₀W₀: 3.47 eV, indirect, from a point near k = (0.47, 0, 0) to Γ. The least direct gap is 3.66 eV, at a point near k = (0.47, 0, 0). Here k is in the reciprocal axes of the conventional cell.", "In r²SCAN without rVV10, G₀W₀'s two edge states lie 2.21 eV apart. With bare exact exchange in place of r²SCAN's exchange and correlation they would lie 11.5 eV apart, so screening takes back 8.0 eV. The quasiparticles' weights Z are 0.72 at the top and 0.76 at the bottom.", "Convergence: 15 k-points, with the screening and the empty bands cut off at 100 eV, give an unconverged 3.35 eV between the final edge states. Extrapolating the mesh, from 9 and 15 points, changes that by −0.02 eV. The DFT code's own correction for the incomplete basis, taken from two further runs on that finer mesh, one without it and one with it and with the program's own choice of bands and screening cutoff, changes those states' separation by +0.14 eV. An edge lies between the mesh's points, where the correction is interpolated. The numerical error is about ±0.25 eV, mostly from the basis. That error's share from the basis isn't measured for this crystal, but is taken as 40% of the correction, and at least 0.25 eV.", "The compact d levels of Cu converge very slowly with the basis in GW, so where they form a band edge, the gap rests on the DFT code's correction for that basis, and may be off by a few tenths of an eV. Spin–orbit coupling changes r²SCAN's gap by under 0.02 eV."], "on_the_method": {"caveats": ["The compact d levels of Cu converge very slowly with the basis in GW, so where they form a band edge, the gap rests on the DFT code's correction for that basis, and may be off by a few tenths of an eV.", "An edge lies between the mesh's points, where the correction is interpolated. The numerical error is about ±0.25 eV, mostly from the basis. That error's share from the basis isn't measured for this crystal, but is taken as 40% of the correction, and at least 0.25 eV."], "uncertainty_of_the_calculation": {"band gap": "0.25 eV"}}}, "run_times": {"this_calculation": ["G₀W₀@r²SCAN quasiparticle energies with their ground state (16 atoms, 9 k-points, 1,004 bands, 100 eV screening cutoff): 50 s on 4 vCPUs (Intel Xeon).", "G₀W₀@r²SCAN quasiparticle energies with their ground state (16 atoms, 15 k-points, 1,004 bands, 100 eV screening cutoff): 18 s on 16 vCPUs (AMD EPYC).", "G₀W₀@r²SCAN quasiparticle energies without the basis correction, with their ground state (16 atoms, 15 k-points, 1,004 bands, 100 eV screening cutoff): 48 s on 16 vCPUs (Intel Xeon).", "G₀W₀@r²SCAN quasiparticle energies with the basis correction, with their ground state (16 atoms, 15 k-points, 584 bands, 101 eV screening cutoff): 47 s on 16 vCPUs (Intel Xeon).", "r²SCAN+rVV10 single point with band energies (16 atoms, 20 k-points, bands at 5 k-points): 10 s on 4 vCPUs (Intel Xeon).", "r²SCAN single point (16 atoms, 20 k-points): 14 s on 4 vCPUs (Intel Xeon).", "r²SCAN single point (16 atoms, 160 k-points): 7 s on 16 vCPUs (AMD EPYC).", "r²SCAN single point with band energies (16 atoms, 20 k-points, bands at 44 k-points): 7 s on 16 vCPUs (AMD EPYC).", "r²SCAN single point with band energies, 3 runs (16 atoms, 20 k-points): from 7 s (bands at 3 k-points) to 12 s (bands at 27 k-points) on 4 vCPUs (Intel Xeon), summing to 27 s.", "r²SCAN+SOC single point with band energies (16 atoms, 20 k-points, with a search for the band edges over many further k-points): 22 s on 16 vCPUs (Intel Xeon).", "Together these used 46 vCPU-minutes."]}}